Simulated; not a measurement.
{"formula": "YPd2Bi", "space_group": "Fm-3m", "property": "surface energy and work function", "of": {"face": "(1 0 0)", "termination": "half a plane of Pd, with YBi at 1.72 Å beneath it as cut"}, "method": {"name": "r²SCAN on a slab", "program": "dft", "known_error": "In our r²SCAN tests, work functions were 0.2 eV too low on average and up to 0.7 (37 faces of 16 crystals), and five elements' mean surface energies within 21% of measurement; compounds' are untested."}, "notes": ["The surface stress is rough: in our test on one face of a metal, it went from 0.8 to 1.9 N/m with the mesh and the thickness.", "The cut leaves half of one plane on each side, and a face that ends in a whole plane can have very different values.", "The cut breaks 16.8 Pd–Bi (2.98 Å), 16.8 Y–Pd (2.98 Å) and 8.4 Y–Bi (3.45 Å) bonds per nm², besides 16.8 Pd–Pd (3.45 Å) contacts, for the two new faces together.", "The slab is bare and stoichiometric. A learned potential (PET-OMat) chose its cut and starting positions, from which r²SCAN relaxed it, with its middle held. A reconstruction may have been missed, and no other thickness was tried.", "The values leave out spin–orbit coupling."], "caution": "Some of these results are doubtful; see the notes after them.", "structure": {"cell": {"a": 6.893}, "sites": [["Y", "4a", 0, 0, 0], ["Pd", "8c", 0.25, 0.25, 0.25], ["Bi", "4b", 0.5, 0.5, 0.5]], "relaxed_in": "r²SCAN", "starting_structure": "a calculated one from the Materials Project", "slab": {"atoms": 40, "thickness_A": 17.2, "surface_cell": {"a": 4.87, "b": 9.75, "gamma": 90.0}}}, "values": {"surface_energy_J_per_m2": 1.04, "work_function_eV": 4.02, "tensile_surface_stress_averaged_over_directions_N_per_m": 0.5, "outer_atoms_move_out_from_slab_middle_A": {"Pd": -0.49}}, "ground_state": {"method": "r²SCAN", "program": "dft", "energy_above_hull_meV_per_atom": 107, "magnetic_order": "none"}, "notes_on_the_results": {"notes": ["Relaxed in a learned potential, the crystal itself gains a little by distorting, which may have lowered this surface energy by up to 0.05 J/m².", "Another cut of this face gives 1.04 J/m², as the mean of its two sides."]}, "run_times": {"this_property": ["The learned potential PET-OMat, first guess at the structure, which DFT may not use (4 atoms): 9 s on 4 vCPUs (Intel Xeon).", "The learned potential PET-OMat, screening and relaxations of candidate slabs, 3 runs (at most 112 atoms): from 33 s (1 face) to 89 s (8 faces) on 16 vCPUs (Intel Xeon), summing to 2.8 min.", "r²SCAN relaxation in a fixed cell, 4 runs (cell with vacuum): from 29 s (20 atoms, 64 k-points, 5 steps) to 66 s (40 atoms, 32 k-points, 6 steps) on 16 vCPUs (AMD EPYC), summing to 3.0 min.", "r²SCAN single point, 6 runs: from 25 s (20 atoms, 144 k-points, cell with vacuum) to 75 s (32 atoms, 84 k-points, cell with vacuum) on 16 vCPUs (AMD EPYC), summing to 4.4 min.", "r²SCAN single point, 2 runs (4 atoms): 35 s (2,736 k-points) and 54 s (2,592 k-points) on 4 vCPUs (AMD EPYC).", "Together these used 2.8 vCPU-hours.", "These runs were for 4 cuts of its faces together."]}}